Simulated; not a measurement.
{"formula": "Hg3UTe2Cl6", "space_group": "P2_1/c", "property": "band gap", "method": {"name": "HSE06, without phonons or spin–orbit coupling", "program": "dft", "known_error": "We have no test on such magnets, and in our tests on four magnetic dioxides of actinides HSE06 missed the measured gap by 0.3 eV on average."}, "notes": ["The least direct gap is taken within one spin.", "Spin–orbit coupling, which is left out, splits a partly filled f shell, and may change this gap markedly.", "Coordinates of k are in the reciprocal axes of the conventional cell.", "The remaining notes are on the crystal's structure and ground state.", "A partly filled 5f shell has several states in r²SCAN, and a calculation can end in one that is up to 0.1 eV per atom above the lowest, with another gap and another ranking of the magnetic orders.", "The ground state's moments on uranium are the spins alone, without the orbital moments that spin–orbit coupling brings. The real moments on uranium, and their order, may be quite different, or they may vanish.", "r²SCAN puts the filled 5f levels of uranium too high and the empty ones too low, so the real gap may be much wider than r²SCAN's, as it was by 1.5 to 2 eV in our tests of three dioxides.", "r²SCAN+rVV10 can choose the wrong magnetic order, or give one to a crystal that really has none."], "caution": "The crystal's structure or ground state is in some doubt; see the notes after the results.", "structure": {"cell": {"a": 6.801, "b": 7.885, "c": 13.645, "beta": 91.83}, "sites": [["Hg", "2a", 0, 0, 0], ["Hg", "4e", 0.0006, 0.2046, 0.2629], ["U", "2d", 0.5, 0, 0.5], ["Te", "4e", 0.2083, 0.5328, 0.6701], ["Cl", "4e", 0.1778, 0.658, 0.9404], ["Cl", "4e", 0.334, 0.0535, 0.6683], ["Cl", "4e", 0.3445, 0.2199, 0.927]], "relaxed_in": "r²SCAN+rVV10", "starting_structure": "a calculated one from the Materials Project"}, "values": {"band_gap_eV": 3.14, "gap_type": "indirect, but nearly direct", "valence_top_at": "zone-boundary point k = (0, 0.5, 0.5)", "conduction_bottom_at": "zone-boundary point k = (0.5, 0, 0)", "least_direct_gap_eV": 3.16, "least_direct_gap_at": "zone-boundary point k = (0.5, 0, 0)", "band_gap_with_spin_orbit_eV": null}, "measured": ["Measured on Hg3Te2UCl6 (monoclinic): band gap 2.6 eV (approximate)."], "ground_state": {"method": "r²SCAN+rVV10", "program": "dft", "energy_above_hull_meV_per_atom": 0, "band_gap_eV": 1.08, "band_gap_with_spin_orbit_eV": 0.98, "magnetic_order": "ferromagnetic", "kind_of_order_is_decided_in_this_method": false}, "notes_on_the_results": {"notes": ["Both edges belong to the majority spin.", "HSE06 with spin–orbit coupling isn't set up here for magnets. The change that the coupling makes in r²SCAN+rVV10 would leave a gap of 3.04 eV, but what it does to this partly filled shell there needn't hold in HSE06.", "The remaining notes are on the crystal's structure and ground state.", "The magnetic order is undecided, since the lowest states are too close to rank with confidence.", "The gap depends on the order: in r²SCAN+rVV10 and on the same k-points, another state, with opposed spins and no net moment, has a gap that is 0.06 eV wider."]}, "run_times": {"this_property": ["HSE06 single point with band energies, 2 runs (24 atoms, 12 k-points, bands at 7 k-points, spin-polarised): 17 to 18 min each on 32 vCPUs (AMD EPYC).", "PBEsol+U single point, 2 runs (24 atoms, 4 k-points, spin-polarised): 29 to 96 s each on 4 vCPUs (AMD EPYC).", "PBEsol+U search for the lowest filling of the orbitals (24 atoms, 4 k-points, spin-polarised, light settings): 4.6 min on 4 vCPUs (AMD EPYC).", "Together these used 19 vCPU-hours."]}}